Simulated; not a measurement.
{"formula": "Ca2YNi6Zn9", "space_group": "P6/mmm", "property": "relaxed structure and formation energy", "method": {"name": "r²SCAN", "program": "dft", "known_error": "On alloys and other crystals with few anions or none in our tests, it missed measured formation enthalpies by 0.05 eV per atom and volumes by 1.5% on average. Its competing phases and elements may have used any of our builds. Put on one zero, their energies agreed within 0.13 meV per atom in nine of ten, but about one magnetic run in fifty ended in another state."}, "notes": ["A learned potential took the relaxation's first steps, and DFT finished it. No distortion of lower symmetry was looked for, except any that an order of spins or orbitals brings, so the crystal may be unstable against one.", "The hull is built from a list of measured and predicted phases of these elements, in the same method. Most of those were relaxed by a learned potential and then loosely by DFT, which in a few left the potential's cell as it was.", "In our tests the cohesive energies of 22 transition metals missed by 0.4 eV per atom on average, and a compound carries its elements' errors in proportion.", "The states at the Fermi level are averaged over about 0.1 eV.", "A label such as Zn1 counts that element's sites, in the structure's order.", "Our list of phases has no other structure of this formula, so none was compared."], "structure": {"cell": {"a": 8.814, "c": 4.106}, "sites": [["Ca", "2c", "1/3", "2/3", 0], ["Y", "1b", 0, 0, 0.5], ["Ni", "6m", 0.1802, 0.3604, 0.5], ["Zn", "3g", 0.5, 0, 0.5], ["Zn", "6j", 0.2899, 0, 0]], "relaxed_in": "r²SCAN", "before_relaxation": {"source": "a guess, made by putting other elements into another crystal's structure, and relaxing or resizing it with learned potentials", "space_group": "P6/mmm", "cell": {"a": 8.86, "c": 4.08}, "sites": [["Ca", "2c", "1/3", "2/3", 0], ["Y", "1b", 0, 0, 0.5], ["Ni", "6m", 0.1801, 0.3602, 0.5], ["Zn", "3g", 0.5, 0, 0.5], ["Zn", "6j", 0.2911, 0, 0]]}}, "values": {"formation_energy_eV_per_atom": -0.347, "energy_above_hull_meV_per_atom": 0, "cohesive_energy_eV_per_atom": 3.09, "band_gap_eV": 0.0, "states_at_fermi_level_per_eV_per_atom": 0.54, "unenhanced_sommerfeld_coefficient_mJ_per_K2_per_mol_of_atoms": 1.28, "density_g_per_cm3": 6.67, "volume_Å3_per_atom": 15.35, "magnetic_order": "none", "dimensions_of_bonding": 3, "is_polar": false, "nearest_neighbours_Å": {"Ni–Zn": 2.45, "Y–Ni": 2.75, "Ca–Ni": 3.11}, "neighbours": {"Ca": "6 Ni at 3.11 Å and 12 Zn (6 at 3.15 and 6 at 3.27 Å)", "Y": "6 Ni at 2.75 Å and 12 Zn at 3.28 Å", "Ni": "6 Zn (2 at 2.45 and 4 at 2.48 Å), 2 Ni at 2.75 Å, 1 Y at 2.75 Å and 2 Ca at 3.11 Å", "Zn1": "4 Ni at 2.45 Å, 4 Zn at 2.77 Å and 4 Ca at 3.27 Å", "Zn2": "4 Ni at 2.48 Å, 4 Zn (2 at 2.55 and 2 at 2.77 Å), 2 Ca at 3.15 Å and 2 Y at 3.28 Å"}, "lowest_mixture_of_other_formulas": [{"formula": "CaNi2Zn3", "space_group": "P6/mmm", "share_of_atoms": 0.667, "formation_energy_eV_per_atom": -0.31, "structure_is_from": "the Materials Project"}, {"formula": "YNi2Zn3", "space_group": "P6/mmm", "share_of_atoms": 0.333, "formation_energy_eV_per_atom": -0.407, "structure_is_by_analogy": true}], "energy_above_that_mixture_meV_per_atom": -5}, "notes_on_the_results": {"notes": ["The formation energy is relative to fcc Ca, hcp Y (ferromagnetic in r²SCAN, unlike the real metal; the moments lower that metal by about 40 meV per Y atom), ferromagnetic fcc Ni and hcp Zn.", "The relaxed crystal is itself among the listed phases, one built by analogy with a form of Ca₂EuNi₆Zn₉.", "No lower state came from starting with parallel or opposed spins."]}, "run_times": {"relaxation_and_ground_state": ["The learned potential PET-OMat, first guess at the structure, which DFT may not use (18 atoms): 12 s on 4 vCPUs (AMD EPYC).", "r²SCAN single point, 8 runs (18 atoms): from 15 s (144 k-points, light settings) to 41 s (144 k-points, spin-polarised, light settings) on 4 vCPUs (AMD EPYC), summing to 3.5 min.", "r²SCAN single point, 4 runs (spin-polarised, light settings): from 17 s (36 atoms, 80 k-points) to 38 s (36 atoms, 72 k-points) on 16 vCPUs, summing to 1.8 min.", "r²SCAN relaxation, 2 runs (18 atoms): 15 s (225 k-points, 6 steps) and 17 s (432 k-points, 4 steps) on 16 vCPUs (AMD EPYC).", "r²SCAN single point with band energies (18 atoms, 250 k-points, bands at 98 k-points): 18 s on 16 vCPUs (Intel Xeon).", "Together these used 56 vCPU-minutes."]}}